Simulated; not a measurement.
{"material": "C2/m NbAs₂(001) on Fm-3m La(111)", "family": "joints between two conductors", "design": {"substrate": "La Fm-3m", "film": "NbAs2", "fit": 1}, "method": "One abrupt interface between two stoichiometric slabs in vacuum, at 0 K, with the film strained to the substrate. Indices are on the axes of each space group's standard setting. Each crystal was relaxed beforehand in r²SCAN+rVV10 in VASP. The learned potential PET-MAD ranked its faces and endings, and with D3 chose the arrangement, and but for magnetic metals and some other magnets set the film's thinning and inner displacements and each slab's far face, which DFT holds as they are. r²SCAN+rVV10 in our DFT code (PAW, 480 eV, dipole correction) relaxed up to 6 Å on each side of the interface, and the same atoms of each slab alone, for up to three pairs of endings. The values are those of the pair with the highest work of separation less the cost of its two cuts, which is the potential's less what the bare slabs gain in DFT.", "check_against_measurements": {"summary": "The works were compared with published values for 30 pairs. The 6 pairs of solid elements, whose values rest on estimated surface energies, were 0.27 J/m² off (root mean square), but the 24 of a metal on a carbide, nitride or boride, mostly measured as liquid drops and then raised by 28% (the median by which the solid metals' calculated surface energies exceed their liquids' measured surface tensions), were 1.3 J/m² too high on average, and their differences hardly beat predicting none (1.15 against 1.26 J/m²). The work functions of 41 faces, nearly all of elements, were 0.31 eV off, and 0.11 eV too low on average. Works between other compounds, and the distance, are unchecked. About a fifth of the library was added after this comparison: most of its magnets, ordered alloys and semimetals, every crystal of over 24 atoms, and those with Pr, Nd or a noble gas.", "properties": {"work of separation": {"bar": "missed, with an error in a change of 1.18 J/m², against a bar of 0.45 and 1.44 for predicting no change", "least_change_taken_as_resolved": "1.45 J/m²"}, "contact potential": {"bar": "missed, with an error in a change of 0.41 eV, against a bar of 0.30 and 0.82 for predicting no change", "least_change_taken_as_resolved": "0.45 eV"}}}, "warnings": ["Nothing tests how far the two crystals would react in time, or whether this interface could be grown. Other faces, endings or oxygen contents can give very different values."], "caution": "Some of these results are doubtful; see the notes after them.", "substrate": {"formula": "La", "space_group": "Fm-3m", "lattice_lengths_A": [5.255, 5.255, 5.255], "face": "(111)", "cells_in_the_ending": 1, "outer_planes_before_relaxing": "La, La at 3.0 Å", "bare_work_function_eV": 3.41}, "film": {"formula": "NbAs2", "space_group": "C2/m", "lattice_lengths_A": [9.362, 3.405, 7.82], "face": "(001)", "cells_in_the_ending": 1, "outer_planes_before_relaxing": "As, Nb at 1.9 Å, As at 2.5 Å", "on_the_relaxed_bare_face": "each element's outermost atom lies at a depth of 0.0 Å for As and 2.3 Å for Nb", "note": "The lattice lengths are the unstrained crystal's, and the bare levels the strained film's.", "bare_work_function_eV": 5.38}, "fit": "6 cells of NbAs₂(001) on 8 of La(111), with [110] along [2-31], in 95.7 Å² and 104 atoms; the film is strained by +1.4% and −1.4% in the plane and +0.0% along its normal", "values": {"work_of_separation_J_per_m2": 3.69, "shortest_distance_across_A": 2.72, "contact_potential_eV": 1.96}, "standard_errors": {}, "definitions": {"work_of_separation_J_per_m2": "The energy to part the interface into two relaxed slabs, with the film still strained.", "shortest_distance_across_A": "The shortest distance between an atom of the substrate and one of the film.", "contact_potential_eV": "The film's work function less the substrate's, on the bare faces that join."}, "search": ["the learned potential PET-MAD, with D3's dispersion, relaxed 48 placings of 3 pairs of endings, and has a work of separation of 3.79 J/m² for this one", "NbAs₂ ends, before relaxing and in one cell of its face, in As, Nb at 1.9 Å, As at 2.5 Å"], "other_endings": ["in the same DFT with NbAs₂ ending in As, As at 0.4 Å, Nb at 2.3 Å, As at 2.9 Å, which ranks 0.80 J/m² behind: contact potential +1.61 eV and work of separation 2.77 J/m², with a bare work function of 5.02 eV for NbAs₂ and As–La nearest across (its joined cell's furthest atom, of La, moved 0.54 Å; less sure, for a rearranged bare slab)", "in the same DFT with NbAs₂ ending in Nb, As at 0.6 Å, As at 2.1 Å, Nb at 2.7 Å, which ranks 0.86 J/m² behind: contact potential +0.60 eV and work of separation 2.71 J/m², with a bare work function of 4.02 eV for NbAs₂ and As–La nearest across (its joined cell's furthest atom, of La, moved 2.22 Å; less sure, for a rearranged joined cell and a rearranged bare slab)"], "bonding": "shortest distance across 2.72 Å (As–La, the film's atom first); contacts within 1.17 times their covalent radii and 0.7 Å of both atoms' shortest: As–La 33.5 per nm² at 2.72–3.50 Å, Nb–La 5.2 per nm² at 3.11–3.56 Å", "structure": {"cell_A": [[-1.858, 9.653, 0.0], [-9.289, -3.218, 0.0], [0.0, 0.0, 38.4]], "symbols": "La La La La La La La La La La La La La La La La La La La La La La La La La La La La La La La La As Nb As As Nb As As Nb As As Nb As As Nb As As Nb As As Nb As As Nb As As Nb As As Nb As As Nb As As Nb As As Nb As As Nb As As Nb As As Nb As As Nb As As Nb As As Nb As As Nb As As Nb As As Nb As As Nb As As Nb As", "substrate_atoms": 32, "positions_from_the_learned_potential_A": [[-7.43, -0.01, 7.67], [-5.57, 1.06, 10.47], [-9.3, 3.28, 12.98], [-8.77, 0.84, 15.71], [-9.29, 3.21, 7.67], [-7.42, 4.28, 10.47], [-9.25, -2.92, 14.39], [-9.81, 4.19, 15.99], [-3.71, -0.01, 7.67], [-1.85, 1.06, 10.47], [-5.72, 2.98, 13.43], [-6.14, 2.34, 17.33], [-5.57, 3.21, 7.67], [-3.71, 4.28, 10.47], [-7.44, 6.47, 13.17], [-6.27, 5.52, 15.8], [-7.43, 6.43, 7.67], [-5.57, 7.5, 10.47], [-7.04, -0.15, 13.3], [-6.14, -2.01, 17.23], [-11.14, 6.43, 7.67], [-7.42, -2.16, 10.47], [-1.64, 3.0, 13.1], [-1.89, 2.23, 17.81], [-1.85, 3.21, 7.67], [-9.28, 1.06, 10.47], [-3.65, 6.75, 13.35], [-3.16, 4.37, 15.29], [-3.71, 6.43, 7.67], [-1.85, 7.5, 10.47], [-3.76, 0.06, 14.61], [-3.73, 7.46, 17.61], [-3.92, -0.5, 30.73], [-5.86, -1.74, 29.36], [-5.4, 0.85, 28.79], [-5.93, 8.14, 27.26], [-7.95, 6.46, 26.66], [-5.45, 0.56, 24.8], [-5.86, -1.81, 24.4], [-6.14, 6.76, 22.51], [-3.85, -0.29, 21.94], [-7.74, 7.54, 20.37], [-5.44, 0.5, 19.93], [-3.92, 0.03, 17.75], [-4.85, 4.32, 30.73], [-6.79, 3.09, 29.36], [-6.33, 5.67, 28.79], [-5.0, 3.31, 27.26], [-7.02, 1.63, 26.66], [-6.38, 5.38, 24.8], [-6.79, 3.02, 24.4], [-5.21, 1.94, 22.53], [-4.76, 4.55, 21.93], [-6.79, 2.76, 20.45], [-6.27, 5.35, 19.82], [-4.47, 4.55, 17.97], [-2.37, 8.61, 30.73], [-4.31, 7.38, 29.36], [-1.99, 0.31, 28.79], [-2.52, 7.61, 27.26], [-4.55, 5.92, 26.66], [-2.05, 0.02, 24.8], [-4.31, 7.31, 24.4], [-2.74, 6.25, 22.56], [-2.26, 8.84, 21.94], [-4.32, 7.09, 20.5], [-2.05, 0.04, 19.99], [-11.03, 6.47, 17.48], [-1.44, 3.79, 30.73], [-3.38, 2.55, 29.36], [-2.92, 5.14, 28.79], [-1.59, 2.78, 27.26], [-3.62, 1.1, 26.66], [-2.97, 4.85, 24.8], [-3.38, 2.48, 24.4], [-1.83, 1.4, 22.54], [-1.36, 4.01, 21.99], [-3.43, 2.28, 20.48], [-2.87, 4.9, 19.97], [-1.34, 5.2, 17.77], [-8.26, 4.86, 30.73], [-10.19, 3.62, 29.36], [-9.74, 6.21, 28.79], [-8.41, 3.85, 27.26], [-1.14, 5.39, 26.66], [-9.79, 5.92, 24.8], [-10.19, 3.55, 24.4], [-8.6, 2.49, 22.54], [-8.13, 5.09, 21.89], [-10.24, 3.42, 20.57], [-9.82, 5.89, 19.83], [-8.06, 4.73, 18.12], [-7.33, 0.03, 30.73], [-9.26, -1.2, 29.36], [-8.81, 1.38, 28.79], [-7.48, -0.98, 27.26], [-0.21, 0.56, 26.66], [-8.86, 1.09, 24.8], [-9.26, -1.28, 24.4], [-7.68, -2.34, 22.49], [-7.25, 0.27, 21.94], [-9.36, -1.46, 20.48], [-8.99, 1.18, 19.94], [-7.59, 0.03, 18.26]], "relaxed_positions_A": [[-7.43, -0.01, 7.67], [-5.57, 1.06, 10.47], [-8.81, 3.14, 13.31], [-8.81, 0.58, 15.83], [-9.29, 3.21, 7.67], [-7.42, 4.28, 10.47], [-9.11, -2.92, 14.48], [-9.89, 4.25, 16.08], [-3.71, -0.01, 7.67], [-1.85, 1.06, 10.47], [-5.36, 2.97, 13.48], [-6.21, 2.31, 17.3], [-5.57, 3.21, 7.67], [-3.71, 4.28, 10.47], [-7.35, 6.35, 13.24], [-6.28, 5.45, 15.91], [-7.43, 6.43, 7.67], [-5.57, 7.5, 10.47], [-6.96, -0.31, 13.47], [-6.13, -2.1, 17.34], [-11.14, 6.43, 7.67], [-7.42, -2.16, 10.47], [-1.45, 3.09, 13.15], [-2.11, 2.27, 17.85], [-1.85, 3.21, 7.67], [-9.28, 1.06, 10.47], [-3.58, 6.92, 13.34], [-3.13, 4.41, 15.3], [-3.71, 6.43, 7.67], [-1.85, 7.5, 10.47], [-3.64, -0.03, 14.69], [-3.82, 7.36, 17.64], [-3.88, -0.48, 30.8], [-5.81, -1.71, 29.44], [-5.36, 0.87, 28.86], [-5.88, 8.17, 27.33], [-7.91, 6.48, 26.74], [-5.41, 0.58, 24.88], [-5.81, -1.79, 24.48], [-6.11, 6.78, 22.58], [-3.8, -0.27, 21.98], [-7.7, 7.56, 20.49], [-5.41, 0.51, 19.96], [-3.97, -0.01, 17.79], [-4.8, 4.35, 30.8], [-6.74, 3.11, 29.44], [-6.28, 5.7, 28.86], [-4.95, 3.34, 27.33], [-6.98, 1.66, 26.74], [-6.34, 5.41, 24.88], [-6.74, 3.04, 24.48], [-5.18, 1.95, 22.59], [-4.72, 4.56, 22.0], [-6.76, 2.75, 20.53], [-6.25, 5.35, 19.9], [-4.48, 4.44, 18.07], [-2.33, 8.64, 30.8], [-4.26, 7.4, 29.44], [-1.95, 0.34, 28.86], [-2.48, 7.63, 27.33], [-4.5, 5.95, 26.74], [-2.0, 0.04, 24.88], [-4.26, 7.33, 24.48], [-2.71, 6.27, 22.62], [-2.23, 8.87, 22.0], [-4.3, 7.1, 20.54], [-1.95, 0.04, 20.01], [-11.15, 6.47, 17.72], [-1.4, 3.81, 30.8], [-3.34, 2.58, 29.44], [-2.88, 5.16, 28.86], [-1.55, 2.8, 27.33], [-3.57, 1.12, 26.74], [-2.93, 4.87, 24.88], [-3.34, 2.5, 24.48], [-1.78, 1.42, 22.61], [-1.32, 4.03, 22.05], [-3.37, 2.27, 20.57], [-2.86, 4.91, 20.04], [-1.3, 5.17, 17.82], [-8.21, 4.88, 30.8], [-10.15, 3.65, 29.44], [-9.69, 6.24, 28.86], [-8.36, 3.88, 27.33], [-1.09, 5.41, 26.74], [-9.74, 5.94, 24.88], [-10.15, 3.58, 24.48], [-8.56, 2.5, 22.61], [-8.1, 5.1, 21.98], [-10.2, 3.41, 20.66], [-9.76, 5.89, 19.92], [-8.08, 4.65, 18.23], [-7.28, 0.06, 30.8], [-9.22, -1.18, 29.44], [-8.76, 1.41, 28.86], [-7.43, -0.95, 27.33], [-0.17, 0.58, 26.74], [-8.81, 1.12, 24.88], [-9.22, -1.25, 24.48], [-7.63, -2.33, 22.58], [-7.21, 0.28, 22.02], [-9.3, -1.44, 20.6], [-8.93, 1.19, 20.0], [-7.55, -0.03, 18.37]], "largest_force_eV_per_A": 0.065}, "notes_on_the_results": {"warnings": ["NbAs₂ has few states at its Fermi level, which its faces, strain or doping can therefore move, and it's calculated without spin–orbit coupling.", "The joined cell has rearranged, moving an atom of La in La by 3.5 Å and an atom of As in NbAs₂ by 1.4 Å, and another search could end elsewhere.", "Alone, the slab of La has rearranged, moving an atom of La by 2.2 Å. Its bare levels are that slab's, and the work is measured against it.", "In the joined cell, through much of the slab of La, some distances between neighbours have changed by about 0.6 Å beyond any strain, so it may no longer have the structure that is named.", "Alone, the slab of NbAs₂ has rearranged, moving an atom of As by 2.6 Å. Its bare levels are that slab's, and the work is measured against it."]}, "run_times": ["structure search with the learned potential PET-MAD and D3 (104 atoms): 250 s on 16 vCPUs (AMD EPYC).", "r²SCAN+rVV10 relaxation of a slab in our DFT code, 4 runs (72 to 104 atoms): 102 to 566 s each on 16 vCPUs (AMD EPYC).", "r²SCAN+rVV10 single point of a slab in our DFT code (104 atoms): 404 s on 60 vCPUs (AMD EPYC).", "r²SCAN+rVV10 relaxation of a slab in our DFT code, 5 runs (32 to 104 atoms): 316 to 3,917 s each on 16 vCPUs (AMD EPYC).", "r²SCAN+rVV10 single point of a slab in our DFT code (32 atoms): 255 s on 16 vCPUs (AMD EPYC).", "r²SCAN+rVV10 single point of a slab in our DFT code, 3 runs (72 atoms): 204 to 270 s each on 16 vCPUs (AMD EPYC, Intel Xeon).", "r²SCAN+rVV10 single point of a slab in our DFT code, 2 runs (104 atoms): 1,219 to 2,026 s each on 60 vCPUs (Intel Xeon).", "r²SCAN+rVV10 relaxation of a slab in our DFT code, 2 runs (104 atoms): 3,398 to 3,482 s each on 16 vCPUs (AMD EPYC)."]}